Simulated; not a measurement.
{"formula": "Sc3Co3Ga8", "space_group": "Immm", "property": "relaxed structure and formation energy", "method": {"name": "r²SCAN", "program": "dft", "known_error": "On magnetic metals in our tests, it missed measured formation enthalpies by 0.08 eV per atom and volumes by 2% on average. Its competing phases and elements may have used any of our builds. Put on one zero, their energies agreed within 0.13 meV per atom in nine of ten, but about one magnetic run in fifty ended in another state."}, "notes": ["A learned potential took the relaxation's first steps, and DFT finished it. No distortion of lower symmetry was looked for, except any that an order of spins or orbitals brings, so the crystal may be unstable against one.", "The hull is built from a list of measured and predicted phases of these elements, in the same method. Most of those were relaxed by a learned potential and then loosely by DFT, which in a few left the potential's cell as it was.", "In our tests the cohesive energies of 22 transition metals missed by 0.4 eV per atom on average, and a compound carries its elements' errors in proportion.", "The states at the Fermi level are averaged over about 0.1 eV.", "A label such as Sc1 counts that element's sites, in the structure's order.", "The formation energy is relative to hcp Sc (ferromagnetic in r²SCAN, unlike the real metal; the moments lower that metal by about 40 meV per Sc atom), ferromagnetic fcc Co (lower in r²SCAN than its usual form) and α-Ga.", "Our list of phases has no other structure of this formula, so none was compared.", "r²SCAN puts the magnetic metals Cr, Fe and Co too low in energy beside many of their compounds, so one that has been made can seem unstable, most of all where that element is among its competing phases. In our tests, the formation energies of CoSb, Co₂P, Zr₂Co, HfCo₂, FeGe, FeSi and Cr₃Si lay about 0.1 to 0.2 eV per atom above measured ones, but those of Pt's alloys with Cr or Fe (CrPt₃, FePt, FePt₃ and Fe₃Pt) lay about as far below.", "r²SCAN can give a metal moments that are too large, or that the real one lacks, and can choose the wrong order."], "values": {"formation_energy_eV_per_atom": -0.46, "energy_above_hull_meV_per_atom": 42, "cohesive_energy_eV_per_atom": 3.96, "band_gap_eV": 0.0, "states_at_fermi_level_per_eV_per_atom": 0.32, "unenhanced_sommerfeld_coefficient_mJ_per_K2_per_mol_of_atoms": 0.76, "density_g_per_cm3": 6.59, "volume_Å3_per_atom": 15.64, "magnetic_order": "antiferromagnetic", "kind_of_order_is_decided_in_this_method": true, "net_moment_μB_per_formula_unit": 0.0, "dimensions_of_bonding": 3, "is_polar": false, "nearest_neighbours_Å": {"Co–Ga": 2.46, "Ga–Ga": 2.48, "Co–Co": 2.54, "Sc–Co": 2.74, "Sc–Ga": 2.89}, "neighbours": {"Sc1": "12 Ga (8 at 2.95 and 4 at 3.09 Å) and 2 Sc at 3.59 Å", "Sc2": "4 Co (2 at 2.74 and 2 at 3.04 Å), 12 Ga (8 at 2.89 to 3.00 and 4 at 3.39 to 3.41 Å) and 1 Sc at 3.59 Å", "Co1": "4 Ga at 2.46 Å, 4 Co at 2.54 Å and 4 Sc at 3.04 Å", "Co2": "2 Co at 2.54 Å, 6 Ga (2 at 2.54 and 4 at 2.56 Å) and 2 Sc at 2.74 Å", "Ga1": "3 Co (1 at 2.46 and 2 at 2.56 Å), 3 Ga (2 at 2.50 and 1 at 2.68 Å) and 4 Sc (2 at 2.89, 1 at 3.09 and 1 at 3.39 Å) [1 more Ga at 3.05 Å]", "Ga2": "4 Ga (1 at 2.48, 2 at 2.50 and 1 at 2.68 Å), 1 Co at 2.54 Å and 4 Sc (2 at 2.95 and 2 at 3.00 Å)"}, "lowest_mixture_of_other_formulas": [{"formula": "Sc3CoGa5", "space_group": "P-62m", "share_of_atoms": 0.438, "formation_energy_eV_per_atom": -0.651, "structure_is_by_analogy": true}, {"formula": "Sc2Co3Ga9", "space_group": "Cmcm", "share_of_atoms": 0.379, "formation_energy_eV_per_atom": -0.427, "structure_is_by_analogy": true}, {"formula": "ScCo6Ga6", "space_group": "Immm", "share_of_atoms": 0.183, "formation_energy_eV_per_atom": -0.296, "structure_is_by_analogy": true}], "energy_above_that_mixture_meV_per_atom": 42}, "structure": {"cell": {"a": 4.043, "b": 9.232, "c": 11.733}, "sites": [["Sc", "2a", 0, 0, 0], ["Sc", "4i", 0, 0, 0.306], ["Co", "2d", 0.5, 0, 0.5], ["Co", "4h", 0, 0.1661, 0.5], ["Ga", "8l", 0, 0.2911, 0.1298], ["Ga", "8l", 0, 0.3655, 0.3505]], "relaxed_in": "r²SCAN", "before_relaxation": {"source": "a calculated one from the Alexandria database", "space_group": "Immm", "cell": {"a": 4.02, "b": 9.507, "c": 11.726}, "sites": [["Sc", "2a", 0, 0, 0], ["Sc", "4i", 0, 0, 0.3302], ["Co", "2d", 0.5, 0, 0.5], ["Co", "4h", 0, 0.2019, 0.5], ["Ga", "8l", 0, 0.2923, 0.1202], ["Ga", "8l", 0, 0.3687, 0.3396]]}}, "run_times": {"relaxation_and_ground_state": ["The learned potential PET-OMat, first guess at the structure, which DFT may not use (14 atoms): 28 s on 4 vCPUs (AMD EPYC).", "r²SCAN single point, 2 runs (14 atoms): 23 s (40 k-points, spin-polarised) and 40 s (288 k-points, light settings) on 4 vCPUs (Intel Xeon).", "r²SCAN single point, 19 runs (spin-polarised): from 8 s (14 atoms, 288 k-points, light settings) to 2.5 min (28 atoms, 144 k-points, light settings) on 16 vCPUs, summing to 17 min.", "r²SCAN relaxation, 4 runs (spin-polarised): from 38 s (14 atoms, 160 k-points, 13 steps) to 4.2 min (28 atoms, 100 k-points, 6 steps) on 16 vCPUs, summing to 7.0 min.", "r²SCAN single point with band energies (28 atoms, 288 k-points, bands at 117 k-points, spin-polarised): 61 s on 16 vCPUs (AMD EPYC).", "Together these used 6.8 vCPU-hours."]}}